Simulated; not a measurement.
{"material": "amorphous Hf₄₃Al₃₁Y₁₅La₁₁ oxynitride with 24% N", "family": "amorphous high-κ oxides", "design": {"base": "Hf", "second": "Y", "second_percent": 15, "third": "Al", "third_percent": 31, "fourth": "La", "fourth_percent": 11, "nitrogen": 24}, "nominal_atomic_percent": {"Al": 12.25, "Hf": 16.99, "La": 4.35, "N": 14.52, "O": 45.98, "Y": 5.93}, "method": "One cell of this glass, which learned potentials quenched from the melt and DFT then relaxed. One cell's values scatter about the glass's. Springs kept the hot anions from pairing. So fast a quench leaves more disorder than a real glass has, and the composition may really crystallise or unmix. VASP then calculated the cells in r²SCAN+rVV10 at one k-point, without spin. A cell counts as relaxed if no force is over 0.15 eV/Å. A learned potential proposes how the ions follow a strain or a field, and directions in which it slides are pinned. That can leave one cell's modulus a fifth too high. The moduli are Voigt's averages, an upper bound. Neighbours are counted within 1.32 times the cation's usual distance to its three nearest anions, and their means are over the cations. The mean bond length averages each kind of bond's median. The formation energy is from the elements' crystals and molecules, whose runs had their own cutoff and k-meshes, with no correction. The electrons' responses are plain r²SCAN's. The spectrum is of independent electrons on a finer mesh, with the empty bands raised by HSE06's shift. Tauc's line is fitted where α is 30,000 to 200,000 per cm, and no gap is given where it ends well below the cells' lowest transitions. The index is at 633 nm, from ε∞ in a finite field, with that spectrum's dispersion.", "check_against_measurements": {"summary": "Against measurements on dense films and bulk glasses of oxides and oxynitrides, this method's mean error, and its root-mean-square error in a change, were: density 1% low and 5% (45 cases); Young's modulus 18% low and 21% (29 cases); index 1% high and 3% (34 cases); dielectric constant κ 3% low and 37% (76 cases); Tauc gap 13% low and 23% (31 cases, and 1 with no value). Over amorphous materials of all sorts, they were 1% high and 2% for 50 bond lengths, and 1% high and 13% for 53 coordination numbers. No formation energy or thermal conductivity was compared.", "properties": {"density": {"bar": "met", "least_change_taken_as_resolved": "12%"}, "Young's modulus": {"bar": "missed, with an error in a change of 21% (23% among films), against a bar of 11% and 64% for predicting no change", "least_change_taken_as_resolved": "26%"}, "refractive index": {"bar": "missed, with an error in a change of 4.1% among films, against a bar of 3.5% and 19% for predicting no change", "least_change_taken_as_resolved": "7%"}, "dielectric constant κ": {"bar": "missed, with an error in a change of 37% (45% among films), against a bar of 15% and 90% for predicting no change", "least_change_taken_as_resolved": "57%"}, "Tauc gap": {"bar": "missed, with an error in a change of 23%, against a bar of 9% and 39% for predicting no change", "least_change_taken_as_resolved": "26%"}, "mean bond length": {"bar": "missed, with an error in a change of 2.7% among films, against a bar of 2% and 22% for predicting no change", "least_change_taken_as_resolved": "4%"}, "mean coordination number": {"bar": "missed, with an error in a change of 13% (15% among films), against a bar of 10% and 69% for predicting no change", "least_change_taken_as_resolved": "17%"}}}, "atoms_in_the_cell": {"Al": 13, "Hf": 17, "La": 4, "N": 15, "O": 46, "Y": 6}, "density_g_per_cm3": 6.627, "youngs_modulus_gpa": 118.897, "mean_coordination": 5.375, "mean_bond_length_angstrom": 2.126, "formation_energy_ev_per_atom": -3.038, "static_dielectric_constant": 18.408, "refractive_index": 2.083, "tauc_gap_ev": 3.992, "bulk_modulus_gpa": 90.762, "shear_modulus_gpa": 46.384, "electronic_dielectric_constant": 4.167, "hse06_gap_between_levels_at_gamma_ev": 4.032, "failures": [], "structure_from_the_learned_potential": {"cubic_cell_side_angstrom": 11.082, "positions_angstrom": {"Al": [[11.03, 3.861, 2.554], [2.86, 0.038, 6.524], [8.03, 5.377, 9.788], [4.314, 9.764, 0.685], [6.635, 5.061, 7.391], [8.578, 4.063, 4.815], [10.522, 2.466, 6.012], [4.937, 2.174, 6.801], [2.544, 5.4, 3.939], [8.101, 8.626, 8.045], [0.615, 3.598, 10.941], [2.546, 7.868, 9.946], [5.049, 1.795, 3.761]], "Hf": [[5.943, 3.439, 9.816], [6.318, 7.611, 2.634], [7.766, 7.479, 5.579], [8.519, 1.891, 10.862], [6.882, 0.068, 1.905], [1.605, 8.239, 2.543], [5.169, 7.246, 9.461], [10.739, 5.904, 4.675], [7.784, 8.834, 10.935], [9.302, 1.783, 3.065], [7.133, 3.948, 1.83], [3.77, 1.957, 0.648], [5.274, 4.615, 4.587], [2.043, 2.368, 4.098], [0.585, 0.551, 1.071], [9.722, 9.191, 3.184], [10.895, 8.727, 10.35]], "La": [[5.522, 0.017, 8.95], [10.678, 5.617, 8.069], [0.953, 1.402, 8.775], [0.347, 8.861, 6.449]], "N": [[7.877, 8.279, 3.604], [10.592, 2.047, 0.033], [7.886, 3.984, 10.976], [6.241, 5.56, 9.229], [6.625, 8.68, 9.254], [7.622, 1.957, 1.636], [8.668, 10.947, 2.889], [5.863, 0.191, 3.716], [0.361, 1.996, 2.814], [8.928, 2.01, 5.043], [10.839, 7.314, 3.148], [0.978, 4.499, 3.92], [9.132, 7.433, 7.07], [7.159, 1.839, 9.333], [9.116, 4.034, 2.891]], "O": [[7.389, 6.954, 0.866], [1.152, 2.349, 5.88], [6.101, 6.401, 6.288], [9.466, 6.369, 10.123], [5.211, 3.705, 0.738], [0.412, 10.002, 2.296], [7.853, 10.834, 0.045], [3.592, 4.138, 3.267], [6.001, 9.139, 1.226], [5.092, 8.09, 4.14], [4.436, 2.133, 9.844], [2.163, 8.57, 4.511], [4.405, 2.699, 5.216], [0.231, 10.594, 10.395], [3.702, 1.193, 7.548], [5.55, 3.587, 7.702], [7.033, 4.074, 5.764], [0.999, 7.866, 8.927], [8.66, 5.878, 4.699], [3.726, 6.682, 10.776], [7.271, 9.296, 6.583], [2.328, 3.469, 0.481], [6.044, 5.585, 2.934], [3.984, 9.797, 6.305], [0.702, 3.867, 9.232], [3.838, 9.204, 10.18], [3.624, 5.621, 5.299], [1.391, 10.711, 7.37], [10.038, 4.201, 5.955], [9.188, 9.173, 9.329], [5.05, 0.297, 0.594], [3.618, 1.638, 2.705], [3.272, 9.422, 2.005], [0.061, 4.772, 1.047], [9.821, 9.729, 5.088], [8.293, 4.609, 8.127], [2.656, 0.551, 4.843], [6.137, 3.118, 3.439], [9.599, 8.525, 0.883], [6.361, 1.087, 6.701], [1.417, 8.0, 0.371], [0.724, 6.561, 6.16], [3.657, 7.394, 8.248], [10.079, 1.828, 7.608], [2.699, 6.535, 2.612], [2.298, 0.751, 0.195]], "Y": [[3.997, 7.634, 6.082], [3.942, 10.035, 4.001], [9.559, 6.319, 1.337], [7.63, 10.904, 5.136], [3.536, 5.142, 1.18], [7.992, 2.456, 7.357]]}}, "structure_relaxed_by_dft": {"cubic_cell_side_angstrom": 11.074, "positions_angstrom": {"Al": [[11.026, 3.875, 2.562], [2.844, 0.045, 6.512], [8.02, 5.377, 9.798], [4.316, 9.773, 0.682], [6.636, 5.061, 7.399], [8.559, 4.056, 4.803], [10.527, 2.471, 6.012], [4.92, 2.18, 6.807], [2.522, 5.396, 3.972], [8.099, 8.6, 8.011], [0.616, 3.61, 10.946], [2.556, 7.858, 9.95], [5.053, 1.807, 3.762]], "Hf": [[5.938, 3.427, 9.804], [6.274, 7.602, 2.598], [7.711, 7.482, 5.517], [8.522, 1.885, 10.837], [6.88, 0.079, 1.891], [1.623, 8.232, 2.549], [5.176, 7.235, 9.501], [10.708, 5.899, 4.704], [7.783, 8.826, 10.914], [9.302, 1.799, 3.053], [7.119, 3.946, 1.816], [3.776, 1.959, 0.641], [5.276, 4.618, 4.608], [2.064, 2.394, 4.082], [0.586, 0.546, 1.068], [9.715, 9.19, 3.156], [10.887, 8.708, 10.347]], "La": [[5.522, 0.001, 8.906], [10.675, 5.61, 8.079], [0.977, 1.415, 8.771], [0.311, 8.86, 6.437]], "N": [[7.893, 8.209, 3.508], [10.595, 2.053, 0.013], [7.881, 3.96, 10.96], [6.234, 5.559, 9.227], [6.629, 8.672, 9.218], [7.612, 1.964, 1.626], [8.68, 10.956, 2.859], [5.882, 0.197, 3.707], [0.371, 2.011, 2.798], [8.931, 2.019, 5.041], [10.838, 7.312, 3.166], [0.954, 4.506, 3.943], [9.114, 7.402, 7.012], [7.141, 1.815, 9.317], [9.108, 4.051, 2.892]], "O": [[7.345, 6.926, 0.829], [1.162, 2.353, 5.875], [6.086, 6.368, 6.267], [9.452, 6.381, 10.124], [5.204, 3.674, 0.745], [0.428, 9.982, 2.284], [7.864, 10.827, 0.034], [3.538, 4.1, 3.307], [5.994, 9.125, 1.183], [5.167, 8.091, 4.201], [4.428, 2.121, 9.818], [2.193, 8.563, 4.516], [4.416, 2.703, 5.219], [0.209, 10.589, 10.396], [3.67, 1.204, 7.539], [5.554, 3.581, 7.702], [7.026, 4.066, 5.766], [1.006, 7.847, 8.925], [8.622, 5.873, 4.69], [3.732, 6.682, 10.823], [7.289, 9.305, 6.561], [2.327, 3.471, 0.483], [5.963, 5.581, 2.906], [3.982, 9.797, 6.332], [0.696, 3.885, 9.234], [3.826, 9.208, 10.179], [3.622, 5.619, 5.309], [1.376, 10.697, 7.355], [10.022, 4.204, 5.961], [9.197, 9.13, 9.288], [5.053, 0.305, 0.589], [3.636, 1.64, 2.693], [3.302, 9.402, 2.02], [0.06, 4.787, 1.055], [9.79, 9.732, 5.067], [8.286, 4.596, 8.145], [2.673, 0.561, 4.83], [6.141, 3.131, 3.445], [9.584, 8.515, 0.878], [6.343, 1.089, 6.7], [1.424, 7.985, 0.378], [0.756, 6.558, 6.155], [3.659, 7.369, 8.28], [10.076, 1.832, 7.611], [2.703, 6.522, 2.642], [2.295, 0.749, 0.188]], "Y": [[3.964, 7.626, 6.107], [3.96, 10.025, 4.023], [9.531, 6.311, 1.372], [7.639, 10.936, 5.137], [3.549, 5.128, 1.219], [7.989, 2.467, 7.349]]}}, "run_times": ["melt and quench on the learned potential PET-MAD-S 1.6 (with VASP's single points, to correct its pressure), 6 runs (99 to 101 atoms): 4,751 to 6,464 s each on 4 vCPUs (AMD EPYC, Intel Xeon).", "r²SCAN+rVV10 relaxation in VASP, 6 runs (99 to 101 atoms): 251 to 2,061 s each on 16 vCPUs (AMD EPYC).", "r²SCAN response to a field in VASP, 4 runs (99 to 101 atoms): 1,071 to 5,526 s each on 16 vCPUs (AMD EPYC).", "r²SCAN+rVV10 force constants in VASP, 4 runs (99 to 101 atoms): 692 to 1,296 s each on 16 vCPUs (AMD EPYC, Intel Xeon).", "r²SCAN+rVV10 elastic constants in VASP, 6 runs (99 to 101 atoms): 993 to 2,431 s each on 16 vCPUs (AMD EPYC, Intel Xeon).", "HSE06 levels in VASP, 4 runs (99 to 101 atoms): 151 to 395 s each on 16 vCPUs (AMD EPYC, Intel Xeon).", "r²SCAN optical spectrum in VASP, 4 runs (99 to 101 atoms): 723 to 1,017 s each on 16 vCPUs (AMD EPYC, Intel Xeon)."]}